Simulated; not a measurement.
{"formula": "U(C2O4)2·2H2O", "space_group": "C2/c", "property": "a calculation that gave no result", "of": {"calculation": "the dielectric response"}, "method": {"name": "the dielectric response, for the crystal as relaxed in r²SCAN+rVV10", "program": "dft"}, "notes": ["Perturbation theory here doesn't take r²SCAN+rVV10 with spin. So this calculation moves atoms for the vibrations and the Born charges, and takes the electronic permittivity from HSE06, or failing that from PBEsol. It also repeats the whole in PBEsol, for comparison.", "The remaining notes are on the crystal's structure and ground state.", "A partly filled 5f shell has several states in r²SCAN, and a calculation can end in one that is up to 0.1 eV per atom above the lowest, with another gap and another ranking of the magnetic orders.", "The ground state's moments on uranium are the spins alone, without the orbital moments that spin–orbit coupling brings. The real moments on uranium, and their order, may be quite different, or they may vanish.", "r²SCAN puts the filled 5f levels of uranium too high and the empty ones too low, so the real gap may be much wider than r²SCAN's, as it was by 1.5 to 2 eV in our tests of three dioxides.", "With spin–orbit coupling a gap in r²SCAN+rVV10 is usually too narrow, so it needn't be nearer the real one than the gap without.", "r²SCAN+rVV10 can choose the wrong magnetic order, or give one to a crystal that really has none."], "caution": "The crystal's structure or ground state is in some doubt; see the notes after the results.", "structure": {"cell": {"a": 9.986, "b": 8.456, "c": 9.539, "beta": 89.85}, "sites": [["U", "4e", 0, 0.2458, 0.25], ["H", "8f", 0.2117, 0.1332, 0.7699], ["H", "8f", 0.2055, 0.2559, 0.6443], ["C", "8f", 0.0531, 0.4558, 0.5418], ["C", "8f", 0.067, 0.0337, 0.9749], ["O", "8f", 0.0912, 0.325, 0.4952], ["O", "8f", 0.0938, 0.4773, 0.1508], ["O", "8f", 0.1063, 0.0139, 0.3564], ["O", "8f", 0.1252, 0.1278, 0.0545], ["O", "8f", 0.2462, 0.2732, 0.2711]], "relaxed_in": "r²SCAN+rVV10", "starting_structure": "a measured one from the Crystallography Open Database"}, "ground_state": {"method": "r²SCAN+rVV10", "program": "dft", "energy_above_hull_meV_per_atom": 60, "magnetic_order": "ferromagnetic", "kind_of_order_is_decided_in_this_method": false}, "notes_on_the_results": {"notes": ["The electrons did not reach self-consistency.", "The remaining notes are on the crystal's structure and ground state.", "The magnetic order is undecided, since the lowest states are too close to rank with confidence.", "The gap depends on the order: in r²SCAN+rVV10 and on the same k-points, another state, with opposed spins and no net moment, has a gap that is 0.13 eV wider."]}, "run_times": {"this_calculation": ["r²SCAN+rVV10 single point with Berry-phase polarisation, 4 runs (38 atoms, 144 k-points, spin-polarised): 5.0 to 12 min each on 16 vCPUs (Intel Xeon), summing to 30 min.", "r²SCAN+rVV10 single point with Berry-phase polarisation (38 atoms, 144 k-points, spin-polarised): 13 min on 32 vCPUs (Intel Xeon).", "r²SCAN+rVV10 single point with Berry-phase polarisation, with its SCF unconverged, 3 runs (38 atoms, 144 k-points, spin-polarised): 8.3 to 24 min each on 16 vCPUs, summing to 51 min.", "Together these used 29 vCPU-hours."]}}